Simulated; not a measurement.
{"formula": "C10H9Cl2NO3", "space_group": "P-1", "property": "band gap", "method": {"name": "HSE06, without phonons or spin–orbit coupling, but for the values that name the coupling", "program": "dft", "known_error": "In our tests on crystals of molecules or rare-gas atoms, HSE06's gap was 2 to 4.6 eV narrower than our G₀W₀'s and 3.8 narrower than one measured band gap, though 0.3 above one edge of absorption."}, "notes": ["HSE06's band edges were sought on its k-mesh, at points where the ground state's bands lie at or near their edges, and where its own levels pointed to a narrower gap. So a place that symmetry doesn't fix is usually taken from those bands, and is only rough.", "Coordinates of k are in the reciprocal axes of the conventional cell."], "values": {"band_gap_eV": 4.81, "gap_type": "indirect, but nearly direct", "valence_top_at": "near k = (0.33, 0.17, −0.01)", "conduction_bottom_at": "zone-boundary point k = (0.5, 0, 0)", "least_direct_gap_eV": 4.84, "least_direct_gap_at": "zone-boundary point k = (0.5, 0, 0)", "band_gap_with_spin_orbit_eV": 4.81}, "structure": {"cell": {"a": 4.811, "b": 8.6, "c": 13.258, "alpha": 72.91, "beta": 81.43, "gamma": 83.78}, "sites": [["C", "2i", 0.0528, 0.0177, 0.1727], ["C", "2i", 0.063, 0.2389, 0.4626], ["C", "2i", 0.0706, 0.176, 0.2979], ["C", "2i", 0.0948, 0.7617, 0.1169], ["C", "2i", 0.151, 0.7071, 0.7287], ["C", "2i", 0.1567, 0.6431, 0.5612], ["C", "2i", 0.1798, 0.1484, 0.3939], ["C", "2i", 0.2344, 0.915, 0.1103], ["C", "2i", 0.2568, 0.6181, 0.658], ["C", "2i", 0.282, 0.6495, 0.0646], ["H", "2i", 0.0302, 0.6926, 0.1991], ["H", "2i", 0.0997, 0.2112, 0.9204], ["H", "2i", 0.2322, 0.6829, 0.8038], ["H", "2i", 0.2436, 0.5729, 0.507], ["H", "2i", 0.2681, 0.9882, 0.0273], ["H", "2i", 0.2992, 0.4391, 0.039], ["H", "2i", 0.3509, 0.0568, 0.4143], ["H", "2i", 0.4078, 0.0602, 0.2242], ["H", "2i", 0.4418, 0.8853, 0.1374], ["O", "2i", 0.1713, 0.5117, 0.0769], ["O", "2i", 0.2048, 0.9641, 0.8274], ["O", "2i", 0.4848, 0.3158, 0.9851], ["N", "2i", 0.1948, 0.0848, 0.2286], ["Cl", "2i", 0.197, 0.2058, 0.5823], ["Cl", "2i", 0.479, 0.5348, 0.3065]], "relaxed_in": "r²SCAN+rVV10", "starting_structure": "a measured one from the Crystallography Open Database"}, "ground_state": {"method": "r²SCAN+rVV10", "program": "dft", "energy_above_hull_meV_per_atom": 227, "band_gap_eV": 4.02, "magnetic_order": "none"}, "notes_on_the_results": {"notes": ["At their nearest, the two edges' k-points lie 0.26 Å⁻¹ apart.", "Spin–orbit coupling doesn't change the gap in r²SCAN on this structure, and so is taken not to change HSE06's.", "The remaining notes are on the crystal's structure and ground state.", "Its volume ends 7% smaller than in the measured structure from which it began. The calculation leaves out thermal and zero-point expansion."]}, "run_times": {"this_property": ["HSE06 single point with band energies (50 atoms, 12 k-points, bands at 9 k-points): 63 s on 16 vCPUs (Intel Xeon).", "r²SCAN single point, 2 runs (50 atoms): 12 s (24 k-points) and 26 s (96 k-points) on 16 vCPUs (Intel Xeon).", "r²SCAN single point with band energies, 2 runs (50 atoms, 24 k-points): 28 s (bands at 113 k-points) and 55 s (bands at 67 k-points) on 16 vCPUs (Intel Xeon).", "r²SCAN+SOC single point with band energies (50 atoms, 24 k-points, with a search for the band edges over many further k-points): 34 s on 16 vCPUs (Intel Xeon).", "Together these used 58 vCPU-minutes.", "Of these, the runs added for a study of the band edges with spin–orbit coupling (methods run: r²SCAN, r²SCAN+SOC) used 41 vCPU-minutes.", "A calculation may also rest on runs that weren't added for it."]}}